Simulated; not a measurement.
{"formula": "Sn(PO4)F", "space_group": "Pnma", "property": "band gap", "method": {"name": "HSE06, without phonons or spin–orbit coupling, but for the values that name the coupling", "program": "dft"}, "notes": ["The change that spin–orbit coupling makes to the gap is from HSE06 made self-consistent with it.", "Coordinates of k are in the reciprocal axes of the conventional cell."], "structure": {"cell": {"a": 7.731, "b": 6.4, "c": 7.254}, "sites": [["Sn", "4c", 0.1264, 0.25, 0.248], ["P", "4c", 0.3732, 0.25, 0.6285], ["O", "4c", 0.0399, 0.25, 0.9872], ["O", "4c", 0.2111, 0.25, 0.5077], ["O", "8d", 0.1284, 0.5607, 0.2575], ["F", "4c", 0.3775, 0.25, 0.1536]], "relaxed_in": "r²SCAN", "starting_structure": "a calculated one from the Materials Project"}, "values": {"band_gap_eV": 4.96, "gap_type": "indirect, but nearly direct", "valence_top_at": "zone-boundary point k = (0, 0, 0.5)", "conduction_bottom_at": "Γ", "least_direct_gap_eV": 4.98, "least_direct_gap_at": "Γ", "band_gap_with_spin_orbit_eV": 4.97, "least_direct_gap_with_spin_orbit_eV": 4.98}, "ground_state": {"method": "r²SCAN", "program": "dft", "energy_above_hull_meV_per_atom": 0, "band_gap_eV": 3.78, "band_gap_with_spin_orbit_eV": 3.79, "magnetic_order": "none"}, "notes_on_the_results": {"on_the_method": {"known_error": "In our tests on crystals other than halides to which it gave 4 to 6 eV, HSE06 missed 14 measured band gaps by 0.4 eV on average, nearly always too narrow, and 28 edges of absorption by as much, either way."}}, "run_times": {"this_property": ["HSE06 single point with band energies, 2 runs (28 atoms, 3×3×3 k-mesh): 25 s (bands at 7 k-points) and 30 s (bands at 2 k-points) on 16 vCPUs (AMD EPYC).", "HSE06+SOC single point with band energies (28 atoms, 3×3×3 k-mesh, bands at 2 k-points): 4.7 min on 16 vCPUs (AMD EPYC).", "Together these used 89 vCPU-minutes."]}}